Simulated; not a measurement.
{"formula": "SrIr2O6", "space_group": "P-31m", "property": "surface energy and band edges", "of": {"face": "(1 0 -1 1)", "termination": "2 O, with Ir at 0.52 Å beneath it as cut"}, "method": {"name": "r²SCAN on a slab, with HSE06 for the band edges that are marked so", "program": "dft", "known_error": "Magnets with a gap are untested, and on ten faces of other crystals ionisation energies were on average 0.8 eV too low in r²SCAN and 0.4 eV off in HSE06, and up to 1.7 and 1.1 too low."}, "notes": ["The slab was started in the crystal's magnetic order, and no other was tried at the face.", "The moments are sizes, for each element's outermost atoms, however deep those lie. Each is within a sphere whose radius is about 0.4 of its atom's shortest bond, so a change in that bond at the face changes the value by that alone.", "The cut breaks 5.5 Ir–O (1.99 Å) and 5.5 Sr–O (2.52 Å) bonds per nm², for the two new faces together.", "The slab's atoms weren't shaken in DFT, so any distortion that orders the orbitals at the face may have been missed. In our tests with a U on six faces whose ions have a choice of orbitals, shaking lowered two surface energies, by 12 and 23%.", "The slab is bare and stoichiometric. A learned potential (PET-OMat) chose its cut and starting positions, from which r²SCAN relaxed it, with its middle held. A reconstruction may have been missed.", "The remaining notes are on the crystal's structure and ground state.", "The ground state's two gaps alone don't show whether spin–orbit coupling has inverted the bands.", "With spin–orbit coupling a gap in r²SCAN is usually too narrow, unless the bands are inverted, so it needn't be nearer the real one than the gap without.", "The magnetic orders were compared without spin–orbit coupling, which is strong on Ir, and can change which is lowest.", "r²SCAN can choose the wrong magnetic order, or give one to a crystal that really has none."], "caution": "Some of these results are doubtful; see the notes after them.", "structure": {"cell": {"a": 5.247, "c": 5.304}, "sites": [["Sr", "1a", 0, 0, 0], ["Ir", "2d", "1/3", "2/3", 0.5], ["O", "6k", 0.3707, 0, 0.3025]], "relaxed_in": "r²SCAN", "starting_structure": "a calculated one, made by putting other elements into a structure from the Materials Project or the Crystallography Open Database and relaxing it with the learned potential PET-OMat", "slab": {"atoms": 108, "thickness_A": 20.7, "surface_cell": {"a": 7.36, "b": 10.64, "gamma": 69.2}}}, "values": {"surface_energy_J_per_m2": 0.88, "ionisation_energy_eV": 5.37, "electron_affinity_eV": 5.05, "ionisation_energy_hse06_eV": 6.26, "electron_affinity_hse06_eV": 4.91, "gap_at_face_eV": 0.32, "tensile_surface_stress_averaged_over_directions_N_per_m": 0.7, "outer_atoms_move_out_from_slab_middle_A": {"O": -0.05}, "moment_within_spheres_of_topmost_atoms_μB": {"Ir": 0.56}, "their_moment_within_spheres_in_the_crystal_μB": {"Ir": 0.72}}, "ground_state": {"method": "r²SCAN", "program": "dft", "energy_above_hull_meV_per_atom": 13, "magnetic_order": "antiferromagnetic", "kind_of_order_is_decided_in_this_method": false}, "notes_on_the_results": {"notes": ["The values leave out spin–orbit coupling, which takes the crystal's gap from 0.32 to 0.13 eV, and can move both band edges. If it inverts the bands, the real face may have states that cross the gap.", "The remaining notes are on the crystal's structure and ground state.", "The magnetic order is undecided, since the states that were compared may fill their orbitals differently.", "In its magnetic order, a distortion strains the crystal by up to 1.7% and shifts atoms by up to 0.04 Å, which is averaged out in the structure that is given.", "Without a U, the gap in r²SCAN of a compound with moments on an open d shell can be several times too narrow.", "By the formula's charges, its Ir has four 5d electrons, and in an octahedron spin–orbit coupling usually leaves such an ion with no moment (J = 0). So the real crystal may well have no moments on Ir, and no order of them. In our tests K₂OsBr₆ and Ba₂YIrO₆ kept their moments even with the coupling, though both are really non-magnetic (Warzanowski et al., doi:10.1103/PhysRevB.108.125120, 2023; and Hammerath et al., arXiv:1707.06027, 2017)."]}, "run_times": {"this_property": ["The learned potential PET-OMat, first guess at the structure, which DFT may not use (18 atoms): 9 s on 4 vCPUs (AMD EPYC).", "The learned potential PET-OMat, screening and relaxations of candidate slabs, 4 runs: from 85 s (at most 96 atoms, 1 face) to 6.4 min (at most 96 atoms, 12 faces) on 16 vCPUs, summing to 14 min.", "r²SCAN relaxation in a fixed cell, 6 runs (spin-polarised, cell with vacuum): from 44 s (36 atoms, 15 k-points, 7 steps) to 6.7 min (90 atoms, 6 k-points, 19 steps) on 16 vCPUs (AMD EPYC), summing to 19 min.", "r²SCAN single point, 12 runs (spin-polarised): from 10 s (18 atoms, 180 k-points) to 4.4 min (144 atoms, 12 k-points, cell with vacuum) on 16 vCPUs (AMD EPYC), summing to 14 min.", "r²SCAN single point with band energies, 4 runs (spin-polarised): from 9 s (18 atoms, 72 k-points, bands at 1 k-point) to 16 min (144 atoms, 12 k-points, bands at 14 k-points, cell with vacuum) on 16 vCPUs, summing to 22 min.", "r²SCAN single point with band energies (18 atoms, 32 k-points, bands at 1 k-point, spin-polarised): 17 s on 4 vCPUs (Intel Xeon).", "HSE06 single point with band energies (18 atoms, 32 k-points, bands at 5 k-points, spin-polarised): 56 s on 16 vCPUs (AMD EPYC).", "HSE06 single point, 2 runs (spin-polarised, cell with vacuum): 71 min (72 atoms, 6 k-points) and 4.8 h (90 atoms, 4 k-points) on 32 vCPUs (AMD EPYC).", "HSE06 single point (36 atoms, 8 k-points, spin-polarised, cell with vacuum): 42 min on 16 vCPUs (AMD EPYC).", "HSE06 single point, with its SCF unconverged (36 atoms, 8 k-points, spin-polarised, cell with vacuum): 5.6 min on 16 vCPUs (AMD EPYC).", "HSE06 single point, with its SCF unconverged (90 atoms, 4 k-points, spin-polarised, cell with vacuum): 39 min on 32 vCPUs (Intel Xeon).", "Together these used 243 vCPU-hours.", "These runs were for 3 cuts of its faces together."]}}